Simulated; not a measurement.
{"formula": "LaCu4GeP2", "space_group": "P4/nmm", "property": "Bader charges", "method": {"name": "r²SCAN, with Bader's analysis of the density", "program": "our DFT code", "known_error": "In our tests on over 100 crystals, our DFT code's and VASP's mean charges of an element differed by 0.01 e in the median, and by about 0.3 e at most, in perchlorates, where our DFT code's match a calculation with all the electrons."}, "notes": ["A Bader charge is not an oxidation state: in a salt it's usually smaller, and in an alloy it also counts how the atoms share the space.", "Our own script averages the atoms' charges, and gives any maximum of the density on a bond between two like atoms of a non-metal or metalloid to those atoms.", "Electrons between the atoms, as in an electride, count as an atom's unless the density has a maximum there."], "structure": {"origin_choice": 2, "cell": {"a": 5.781, "c": 7.553}, "sites": [["La", "2c", 0.25, 0.25, 0.0118], ["Cu", "8j", 0.014, 0.014, 0.6792], ["Ge", "2c", 0.25, 0.25, 0.4794], ["P", "4f", 0.75, 0.25, 0.1544]], "relaxed_in": "r²SCAN", "starting_structure": "a calculated one, made by putting other elements into a structure from the Materials Project or the Crystallography Open Database and relaxing it with the learned potential PET-OMat"}, "values": {"mean_charges_e": {"La": 1.53, "Cu": 0.11, "Ge": -0.32, "P": -0.83}, "mean_basin_volumes_Å3": {"La": 19.9, "Cu": 13.1, "Ge": 17.1, "P": 18.4}}, "ground_state": {"method": "r²SCAN", "program": "our DFT code", "energy_above_hull_meV_per_atom": 57, "magnetic_order": "none"}, "run_times": {"this_property": ["Our DFT code, r²SCAN single point with Bader charges (16 atoms, 360 k-points): 77 s on 4 vCPUs (Intel Xeon)."]}}